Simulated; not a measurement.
{"formula": "HfZrO4", "space_group": "P-1", "property": "a dopant's or impurity's charge states, levels and formation energy", "of": {"defect": "N on O's site", "site": ["O", "2i", 0.4289, 0.167, 0.3435]}, "series": ["Guests on O's site in HfZrO4 (P-1)", "N on O's site in different crystals"], "results": {"r²SCAN": {"method": {"name": "r²SCAN supercell at one k-point, searched from several starting structures in PBEsol, corrected for its size, and set against HSE06's band edges, with the energies of the states that are stable or nearly so from a larger supercell of 144 atoms", "program": "VASP 6.6.1 for the supercells and the alignment of the band edges, and our DFT code for the host's permittivities, gap in HSE06 and competing phases, with our own scripts for the search, the relaxations and the size correction", "known_error": "As it's run here, 23 levels of single acceptors were 0.20 eV from measured ones on average, or 48% of their mean depth, and mostly too deep. It gave no value for 1 more, which may be the harder ones. The tests of the method as it's run here weren't blind: the calculation, and our rules for which values count, were refined after results on those cases had been seen, though nothing was fitted to them. With earlier builds and no larger supercell, a blind test missed our pass mark on 15 acceptors, whose depths were 0.20 eV from measured ones on average (75% of the mean depth), and mostly too large. Formation energies were checked only for 8 interstitial 3d metals in Si, and were 0.43 eV (16%) from measured ones on average, and mostly too low.", "formation_energies": "They are VASP's, all raised by 0.03 eV, which is our DFT code's difference from it on single points at a charge of −1, each with its own elements. That is because VASP's PAW files here are lighter. At a charge of +5 the shifted energy still lies about 0.32 eV above our DFT code's."}, "values": {"host_band_gap_in_HSE06_eV": 5.38, "stable_charges": [5, 4, 2, 0, -1], "further_charges_may_be_stable": true, "transition_levels": [{"charges": "+5/+4", "above_valence_band_eV": 0.63, "below_conduction_band_eV": 4.75}, {"charges": "+4/+2", "below_conduction_band_eV": 4.17}, {"charges": "+2/0", "above_valence_band_eV": 1.7, "below_conduction_band_eV": 3.68}, {"charges": "0/-1", "above_valence_band_eV": 2.05, "below_conduction_band_eV": 3.33}], "formation_energy_with_fermi_level_at_valence_band_top_eV": {"+5": -4.02, "+4": -3.39, "+3": -2.15, "+2": -0.96, "+1": 0.79, "0": 2.42, "-1": 4.47}, "formation_energy_with_fermi_level_in_mid_gap_eV": 1.78, "growth_for_these_energies": {"favours_the_defect": "most", "chemical_potentials_from_elements_at_0_K_eV": {"N": -1.03, "O": -4.13}, "in_equilibrium_with": ["N₂ gas at 1000 K and 1 bar", "solid Hf₃O₃N₂ from our own calculations", "solid HfO₂ from the Materials Project"]}, "unpaired_electrons": {"+5": 0, "+4": 1, "+2": 1, "0": 1, "-1": 0}}, "bader_charges": {"method": "Bader's partition of r²SCAN's density in our DFT code, on VASP's structures and spins, in units of e. They are usually much smaller than formal charges.", "by_the_cell's_charge": {"+5": {"guest": 0.48, "nearest_neighbours": [{"element": "O", "count": 2, "mean_charge": -0.69}]}, "+4": {"guest": 0.16, "nearest_neighbours": [{"element": "O", "count": 2, "mean_charge": -0.84}]}, "+2": {"guest": -0.52, "nearest_neighbours": [{"element": "O", "count": 1, "mean_charge": -0.88}]}, "0": {"nearest_neighbours": [{"element": "Hf", "count": 1, "mean_charge": 2.68, "in_the_perfect_crystal": 2.73}, {"element": "Zr", "count": 2, "mean_charge": 2.64, "in_the_perfect_crystal": 2.69}]}, "−1": {"guest": -1.63, "nearest_neighbours": [{"element": "Hf", "count": 1, "mean_charge": 2.63, "in_the_perfect_crystal": 2.73}, {"element": "Zr", "count": 2, "mean_charge": 2.6, "in_the_perfect_crystal": 2.69}]}}}, "second_code": {"method": "Our DFT code repeated the stable states in r²SCAN as single points on VASP's structures and spins, with its own PAW files and its own energies of the elements. It then searched each for a lower electronic state, with the spin free and the atoms held. The structures, the band edges, any change in a larger supercell and any hydrogen-like estimate are taken from the first calculation, so those aren't checked.", "levels_above_valence_band": {"(+5/+4)": {"VASP_eV": 0.63, "dft_eV": 0.75, "difference_as_percent_of_the_gap": 2.2}, "(+4/+2)": {"difference_as_percent_of_the_gap": 1.1}, "(+2/0)": {"VASP_eV": 1.7, "dft_eV": 1.73, "difference_as_percent_of_the_gap": 0.7}, "(0/−1)": {"VASP_eV": 2.05, "dft_eV": 2.05, "difference_as_percent_of_the_gap": 0.0}}, "formation_energy_from_the_elements_in_mid_gap": {"VASP_eV": 4.86, "dft_eV": 4.88, "difference_as_percent": 0.6}, "search_by_charge": {"+5": "It found no state more than 0.05 eV lower.", "+4": "It found no state more than 0.05 eV lower.", "+2": "It found no state more than 0.05 eV lower.", "0": "It found no state more than 0.05 eV lower.", "−1": "It found no state more than 0.05 eV lower."}}, "g0w0": {"method": "Our DFT code ran G₀W₀ from r²SCAN, without spin–orbit coupling, on the host's own cell, with a k-mesh of 3×3×3, and on the defect's closed shells, with the supercell's 72 sites and one k-point. A closed shell's quasiparticle gives the level with the atoms held, and our own code corrects that for the cell's size, taking its charge as a point. VASP's energy of the relaxation that follows is added where an electron leaves, and subtracted where one arrives. A level that takes several electrons at once is the mean of its steps. These levels weren't converged in the cell's size or checked against measurements, and a d or f level can depend strongly on the functional from which G₀W₀ starts.", "host's_gap_eV": 5.74, "levels": {"(+5/+4)": {"r²SCAN's_level_as_percent_of_HSE06's_gap": 12, "G₀W₀'s_level_above_its_valence_band_eV": 0.56, "as_percent_of_its_gap": 10, "steps": [{"from_charge": 5, "to_charge": 4, "G₀W₀'s_level_with_the_atoms_held_eV": 1.79, "change_in_a_larger_supercell_eV": -0.05}]}, "(+4/+2)": {"r²SCAN's_level_as_percent_of_HSE06's_gap": 23, "G₀W₀'s_level_above_its_valence_band_eV": 1.38, "as_percent_of_its_gap": 24, "steps": [{"from_charge": 3, "to_charge": 4, "G₀W₀'s_level_with_the_atoms_held_eV": 0.15, "change_in_a_larger_supercell_eV": -0.08}, {"from_charge": 3, "to_charge": 2, "G₀W₀'s_level_with_the_atoms_held_eV": 5.1, "r²SCAN's_relaxation_energy_eV": 3.64, "change_in_a_larger_supercell_eV": 0.01}]}, "(+2/0)": {"r²SCAN's_level_as_percent_of_HSE06's_gap": 32, "G₀W₀'s_level_above_its_valence_band_eV": 1.89, "as_percent_of_its_gap": 33, "steps": [{"from_charge": 1, "to_charge": 2, "G₀W₀'s_level_with_the_atoms_held_eV": 0.54, "r²SCAN's_relaxation_energy_eV": 1.19, "change_in_a_larger_supercell_eV": 0.01}, {"from_charge": 1, "to_charge": 0, "G₀W₀'s_level_with_the_atoms_held_eV": 5.7, "r²SCAN's_relaxation_energy_eV": 3.6, "change_in_a_larger_supercell_eV": -0.05}]}, "(0/−1)": {"r²SCAN's_level_as_percent_of_HSE06's_gap": 38, "G₀W₀'s_level_above_its_valence_band_eV": 2.08, "as_percent_of_its_gap": 36, "steps": [{"from_charge": -1, "to_charge": 0, "G₀W₀'s_level_with_the_atoms_held_eV": 1.11, "r²SCAN's_relaxation_energy_eV": 0.98}]}}}}, "HSE06": {"method": {"name": "HSE06 supercell at one k-point, with the atoms relaxed from where r²SCAN left them after a search in PBEsol, and also from where the other hybrid did, and corrected for its size, with r²SCAN's changes of energy in a larger supercell of 144 atoms", "program": "Our DFT code, after the semilocal runs in VASP 6.6.1, with our own scripts for the search, the relaxations and the size correction", "known_error": "As it's run here, 22 levels of single acceptors were 0.12 eV from measured ones on average, or 29% of their mean depth. It gave no value for 2 more, which may be the harder ones. The tests of the method as it's run here weren't blind: the calculation, and our rules for which values count, were refined after results on those cases had been seen, though nothing was fitted to them."}, "values": {"host_band_gap_eV": 5.45, "stable_charges": [5, 4, 2, 1, 0, -1], "further_charges_may_be_stable": true, "transition_levels": [{"charges": "+5/+4", "above_valence_band_eV": 0.8, "below_conduction_band_eV": 4.65}, {"charges": "+4/+2", "above_valence_band_eV": 1.43, "below_conduction_band_eV": 4.02}, {"charges": "+2/+1", "above_valence_band_eV": 1.82, "below_conduction_band_eV": 3.63}, {"charges": "+1/0", "above_valence_band_eV": 1.94, "below_conduction_band_eV": 3.51}, {"charges": "0/-1", "above_valence_band_eV": 2.07, "below_conduction_band_eV": 3.38}], "capture_of_a_carrier": {"charge_before": 0, "captures": "electron", "zero_phonon_line_eV": 3.38, "relaxation_energy_eV": 1.19, "mean_phonon_energy_meV": 53, "huang_rhys_factor": 22.3, "classical_barrier_to_nonradiative_capture_eV": 1.01, "emission_peak_if_radiative_eV": 2.19, "emission_width_at_300_K_eV": 0.67}}}, "DD-RSH-CAM": {"method": {"name": "DD-RSH-CAM supercell at one k-point, with the atoms relaxed from where r²SCAN left them after a search in PBEsol, and corrected for its size, with r²SCAN's changes of energy in a larger supercell of 144 atoms", "program": "Our DFT code, after the semilocal runs in VASP 6.6.1, with our own scripts for the search, the relaxations and the size correction", "known_error": "As it's run here, 20 levels of single acceptors were 0.53 eV from measured ones on average, or 122% of their mean depth, and mostly too deep. We count that as a miss. It gave no value for 4 more, which may be the harder ones. The tests of the method as it's run here weren't blind: the calculation, and our rules for which values count, were refined after results on those cases had been seen, though nothing was fitted to them."}, "values": {"host_band_gap_eV": 6.53, "stable_charges": [5, 4, 2, 0, -1], "further_charges_may_be_stable": true, "transition_levels": [{"charges": "+5/+4", "above_valence_band_eV": 1.44, "below_conduction_band_eV": 5.09}, {"charges": "+4/+2", "above_valence_band_eV": 2.19, "below_conduction_band_eV": 4.34}, {"charges": "+2/0", "above_valence_band_eV": 2.6, "below_conduction_band_eV": 3.93}, {"charges": "0/-1", "above_valence_band_eV": 2.86, "below_conduction_band_eV": 3.67}], "capture_of_a_carrier": {"charge_before": 0, "captures": "electron", "zero_phonon_line_eV": 3.67, "mean_phonon_energy_meV": 54, "huang_rhys_factor": 22.5, "emission_peak_if_radiative_eV": 2.45, "emission_width_at_300_K_eV": 0.68}}}}, "formation_energy_from_the_elements_in_mid_gap": {"about": "The guest comes from its element at 0 K, and any atom that it replaces returns to its own, so no compound limits their chemical potentials. The Fermi level is in the middle of HSE06's gap, and each method has its own lowest charge there. The elements have r²SCAN's structures and magnetic orders in each method, but for weak moments and moves worth under 0.05 eV, and any change that r²SCAN found in a larger supercell is added in each. Unless it's noted otherwise, the r²SCAN and rev-vdW-DF2 values are VASP's, shifted by our DFT code's difference from it on single points in r²SCAN. The HSE06 value comes from the same code and supercells as its levels, with no dispersion forces. The rev-vdW-DF2 value comes from single points in VASP on r²SCAN's structures and spins, at each charge within 0.5 eV of the lowest in r²SCAN. HSE06's and rev-vdW-DF2's formation energies haven't been checked against measurements.", "r²SCAN": {"program": "VASP, shifted towards our DFT code", "charge": -1, "energy_eV": 4.88}, "HSE06": {"program": "our DFT code", "charge": -1, "energy_eV": 4.93, "by_charge_with_fermi_level_at_valence_band_top_eV": {"+5": -1.83, "+4": -1.03, "+2": 1.84, "+1": 3.65, "0": 5.59, "−1": 7.66}}, "rev-vdW-DF2": {"program": "VASP, shifted towards our DFT code", "charge": -1, "energy_eV": 4.73}, "agreement": {"on_the_sign": "they agree", "spread_eV": 0.2, "spread_as_percent_of_the_mean_size": 4}}, "explaining_quantities": {"about": "These are for the first supercell, and the charges that came out stable, except those whose energy is only an estimate. Each functional relaxes from the last one's structure, and stops once it's predicted to gain under 8 meV more (16 in r²SCAN, after its first step), so distances may be a few hundredths of an Å off its own minimum, or still the last one's. One k-point can split bonds that should be equal, by as much as 6% for a soft centre in a narrow gap, and so a splitting of that size doesn't show a real distortion. A guest's move off its site may be false too. Orbitals are Kohn–Sham ones at the supercell's one k-point, which misses the band edges, and count from that functional's own valence-band top with no correction for the cell's charge, so they aren't transition levels. The nearest atoms needn't all be bonded.", "host_band_edges_on_r²SCAN's_structure_with_the_mean_potentials_aligned": {"r²SCAN": {"valence_band_top_eV": 0.0, "conduction_band_bottom_eV": 4.29}, "HSE06": {"valence_band_top_eV": -0.7, "conduction_band_bottom_eV": 4.68}}, "host_static_permittivity_in_r²SCAN_principal_values": [15.5, 19.6, 21.4], "r²SCAN": {"moments_and_shares": "within VASP's atomic spheres", "nearest_atoms_of_the_replaced_atom_Å": {"Hf": [2.04], "Zr": [2.07, 2.15], "O": [2.54]}, "by_charge": {"+5": {"nearest_atoms_Å": {"O": [1.3, 2.42, 2.43]}, "guest_off_its_site_Å": 2.18, "largest_move_of_a_host_atom_Å": 0.67, "the_cell's_moment_μB": 0, "highest_filled_orbital": {"eV": -0.16, "percent_on_the_guest": 0}, "lowest_empty_orbital": {"eV": 1.15, "percent_on_the_guest": 46}}, "+4": {"nearest_atoms_Å": {"O": [1.39, 2.5], "Hf": [2.4]}, "guest_off_its_site_Å": 2.14, "largest_move_of_a_host_atom_Å": 0.55, "the_cell's_moment_μB": 1, "moment_on_the_guest_μB": 0.51, "highest_filled_orbital": {"eV": 0.48, "percent_on_the_guest": 42}, "lowest_empty_orbital": {"eV": 2.71, "percent_on_the_guest": 51}}, "+2": {"nearest_atoms_Å": {"O": [1.39, 2.61], "Hf": [2.15], "Zr": [2.27]}, "guest_off_its_site_Å": 0.94, "largest_move_of_a_host_atom_Å": 0.59, "the_cell's_moment_μB": 1, "moment_on_the_guest_μB": 0.54, "highest_filled_orbital": {"eV": 0.45, "percent_on_the_guest": 35}, "lowest_empty_orbital": {"eV": 2.39, "percent_on_the_guest": 53}}, "0": {"nearest_atoms_Å": {"Hf": [2.11], "Zr": [2.12, 2.2], "O": [2.6]}, "guest_off_its_site_Å": 0.04, "largest_move_of_a_host_atom_Å": 0.08, "the_cell's_moment_μB": 1, "moment_on_the_guest_μB": 0.53, "highest_filled_orbital": {"eV": 0.48, "percent_on_the_guest": 48}, "lowest_empty_orbital": {"eV": 2.07, "percent_on_the_guest": 51}}, "-1": {"no_atom_moved_in_this_functional": true, "nearest_atoms_Å": {"Hf": [2.0], "Zr": [2.02, 2.08], "O": [2.61]}, "guest_off_its_site_Å": 0.03, "largest_move_of_a_host_atom_Å": 0.09, "the_cell's_moment_μB": 0, "highest_filled_orbital": {"eV": 0.75, "percent_on_the_guest": 46}, "lowest_empty_orbital": {"eV": 4.52, "percent_on_the_guest": 0}}}}, "HSE06": {"moments_and_shares": "Hirshfeld's and Voronoi's, in our DFT code", "nearest_atoms_of_the_replaced_atom_Å": {"Hf": [2.05], "Zr": [2.06, 2.14], "O": [2.53]}, "by_charge": {"+5": {"nearest_atoms_Å": {"O": [1.26, 2.45], "Hf": [2.45]}, "guest_off_its_site_Å": 2.17, "largest_move_of_a_host_atom_Å": 0.67, "the_cell's_moment_μB": 0, "highest_filled_orbital": {"eV": -0.17, "percent_on_the_guest": 0}, "lowest_empty_orbital": {"eV": 2.63, "percent_on_the_guest": 47}}, "+4": {"nearest_atoms_Å": {"O": [2.52], "Hf": [2.4]}, "guest_off_its_site_Å": 2.13, "largest_move_of_a_host_atom_Å": 0.56, "the_cell's_moment_μB": 1, "moment_on_the_guest_μB": 0.57, "highest_filled_orbital": {"eV": 0.54, "percent_on_the_guest": 43}, "lowest_empty_orbital": {"eV": 4.02, "percent_on_the_guest": 50}}, "+2": {"nearest_atoms_Å": {"O": [1.39, 2.61], "Hf": [2.15], "Zr": [2.26]}, "guest_off_its_site_Å": 0.93, "largest_move_of_a_host_atom_Å": 0.6, "the_cell's_moment_μB": 1, "moment_on_the_guest_μB": 0.68, "highest_filled_orbital": {"eV": 0.48, "percent_on_the_guest": 41}, "lowest_empty_orbital": {"eV": 3.58, "percent_on_the_guest": 59}}, "+1": {"nearest_atoms_Å": {"O": [1.48], "Hf": [2.15], "Zr": [2.16, 2.19]}, "guest_off_its_site_Å": 0.57, "largest_move_of_a_host_atom_Å": 0.88, "the_cell's_moment_μB": 0, "highest_filled_orbital": {"eV": 0.78, "percent_on_the_guest": 46}, "lowest_empty_orbital": {"eV": 5.62, "percent_on_the_guest": 8}}, "0": {"nearest_atoms_Å": {"Hf": [2.11], "Zr": [2.11, 2.19], "O": [2.59, 2.62]}, "guest_off_its_site_Å": 0.04, "largest_move_of_a_host_atom_Å": 0.08, "the_cell's_moment_μB": 1, "moment_on_the_guest_μB": 0.72, "highest_filled_orbital": {"eV": 0.52, "percent_on_the_guest": 55}, "lowest_empty_orbital": {"eV": 3.17, "percent_on_the_guest": 60}}, "-1": {"nearest_atoms_Å": {"Zr": [2.0, 2.06], "Hf": [2.0], "O": [2.6]}, "guest_off_its_site_Å": 0.03, "largest_move_of_a_host_atom_Å": 0.08, "the_cell's_moment_μB": 0, "highest_filled_orbital": {"eV": 0.88, "percent_on_the_guest": 57}, "lowest_empty_orbital": {"eV": 5.69, "percent_on_the_guest": 1}}}}, "DD-RSH-CAM": {"moments_and_shares": "Hirshfeld's and Voronoi's, in our DFT code", "nearest_atoms_of_the_replaced_atom_Å": {"Hf": [2.05], "Zr": [2.06, 2.13], "O": [2.53]}, "by_charge": {"+5": {"nearest_atoms_Å": {"O": [2.47], "Hf": [2.47]}, "guest_off_its_site_Å": 2.14, "largest_move_of_a_host_atom_Å": 0.72, "the_cell's_moment_μB": 0, "highest_filled_orbital": {"eV": -0.17, "percent_on_the_guest": 0}, "lowest_empty_orbital": {"eV": 4.18, "percent_on_the_guest": 47}}, "+4": {"nearest_atoms_Å": {"O": [2.52], "Hf": [2.41]}, "guest_off_its_site_Å": 2.11, "largest_move_of_a_host_atom_Å": 0.54, "the_cell's_moment_μB": 1, "moment_on_the_guest_μB": 0.6, "highest_filled_orbital": {"eV": 0.66, "percent_on_the_guest": 43}, "lowest_empty_orbital": {"eV": 5.53, "percent_on_the_guest": 43}}, "+2": {"nearest_atoms_Å": {"O": [1.38, 2.61], "Hf": [2.14], "Zr": [2.26]}, "guest_off_its_site_Å": 0.95, "largest_move_of_a_host_atom_Å": 0.58, "the_cell's_moment_μB": 1, "moment_on_the_guest_μB": 0.71, "highest_filled_orbital": {"eV": 0.63, "percent_on_the_guest": 43}, "lowest_empty_orbital": {"eV": 4.93, "percent_on_the_guest": 56}}, "0": {"nearest_atoms_Å": {"Hf": [2.11], "Zr": [2.11, 2.19], "O": [2.59, 2.61]}, "guest_off_its_site_Å": 0.05, "largest_move_of_a_host_atom_Å": 0.08, "the_cell's_moment_μB": 1, "moment_on_the_guest_μB": 0.74, "highest_filled_orbital": {"eV": 0.68, "percent_on_the_guest": 57}, "lowest_empty_orbital": {"eV": 4.37, "percent_on_the_guest": 58}}, "-1": {"nearest_atoms_Å": {"Zr": [2.0, 2.06], "Hf": [2.01], "O": [2.59]}, "guest_off_its_site_Å": 0.02, "largest_move_of_a_host_atom_Å": 0.08, "the_cell's_moment_μB": 0, "highest_filled_orbital": {"eV": 1.11, "percent_on_the_guest": 61}, "lowest_empty_orbital": {"eV": 6.77, "percent_on_the_guest": 1}}}}}, "structure": {"host": {"relaxed_in": "r²SCAN", "relaxed_by": "our DFT code", "cell": {"a": 5.133, "b": 5.204, "c": 5.312, "alpha": 89.89, "beta": 80.57, "gamma": 89.85}, "sites": [["Hf", "2i", 0.2229, 0.4587, 0.2084], ["Zr", "2i", 0.2246, 0.0427, 0.7095], ["O", "2i", 0.0505, 0.7554, 0.9784], ["O", "2i", 0.052, 0.7403, 0.4782], ["O", "2i", 0.4289, 0.167, 0.3435], ["O", "2i", 0.4318, 0.3345, 0.8447]], "starting_structure": "an ordered model of a disordered alloy, made by putting other elements into a structure from the Materials Project or the Crystallography Open Database and relaxing it with the learned potential PET-OMat"}, "defect_in_r²SCAN": {"supercell_vectors_Å": [[-6.006, 5.199, -5.218], [-6.042, -5.209, -5.214], [-3.35, 0.023, 10.493]], "the_16_nearest_atoms_from_the_guest_by_charge_Å": {"+5": [["O", 0.29, -0.91, 0.83], ["O", 0.64, 1.09, 0.3], ["O", -2.06, 1.19, -0.42], ["O", 0.29, 0.9, -2.23], ["Hf", -1.46, -0.15, -1.93], ["O", -2.2, -1.45, -0.33], ["Hf", 2.38, 0.07, 1.31], ["O", -1.49, 1.2, 2.17], ["O", 2.7, -1.39, -0.17], ["Zr", -1.03, -2.78, 0.85], ["Zr", -1.04, 2.79, 0.81], ["O", 1.24, 0.75, 2.88], ["Zr", 1.64, 2.34, -1.53], ["O", -1.81, -1.43, 2.38], ["O", 3.08, 1.17, -0.38], ["Hf", -3.1, 0.1, 1.21]], "+4": [["O", 0.25, -0.82, 1.06], ["O", 0.59, 1.22, 0.3], ["Hf", -1.45, -0.08, -1.91], ["O", 0.25, 1.0, -2.28], ["O", -2.11, 1.28, -0.46], ["Hf", 2.28, 0.14, 1.25], ["O", -2.25, -1.36, -0.31], ["O", -1.55, 1.26, 2.14], ["Zr", -1.03, -2.66, 0.86], ["O", 2.68, -1.33, -0.21], ["Zr", -1.04, 2.83, 0.78], ["Zr", 1.59, 2.37, -1.52], ["O", 1.23, 0.85, 2.91], ["O", 3.08, 1.22, -0.41], ["Hf", -3.14, 0.17, 1.18], ["O", -1.93, -1.38, 2.4]], "+2": [["O", -0.14, 0.49, -1.3], ["Hf", -1.3, 1.69, 0.26], ["Zr", 1.86, -1.16, 0.57], ["O", 0.53, 2.55, -0.04], ["O", 2.49, 0.39, -0.76], ["O", 0.59, -2.67, -0.04], ["O", -2.71, 0.44, -0.79], ["O", -2.13, 0.5, 1.87], ["Zr", -1.69, -0.75, -2.4], ["Hf", 1.42, 1.96, -1.94], ["O", 0.98, -1.66, 2.45], ["Zr", -0.77, -0.72, 2.97], ["O", 0.07, -1.83, -2.67], ["O", -1.76, -2.18, 1.65], ["O", -2.28, -2.18, -0.95], ["O", 2.82, 0.47, 1.84]], "0": [["Hf", -1.24, 1.56, -0.69], ["Zr", 1.78, -1.13, -0.25], ["Zr", -0.73, -0.65, 1.98], ["O", -2.35, 0.49, 0.98], ["O", 1.02, -1.75, 1.69], ["O", 0.53, 2.56, -0.93], ["O", -0.48, 0.91, -2.62], ["O", 0.45, 0.89, 2.63], ["O", 0.52, -2.6, -0.95], ["O", 2.39, 0.39, -1.67], ["O", -1.82, -2.21, 0.74], ["O", 2.8, 0.48, 0.96], ["O", -2.77, 0.4, -1.64], ["O", -1.83, 2.99, 0.75], ["Zr", -3.43, -1.09, -0.23], ["O", -2.29, -2.15, -1.87]], "-1": [["Hf", -1.13, 1.5, -0.68], ["Zr", 1.7, -1.05, -0.25], ["Zr", -0.66, -0.6, 1.88], ["O", -2.37, 0.51, 0.97], ["O", 1.05, -1.74, 1.68], ["O", -0.42, 0.93, -2.65], ["O", 0.58, 2.63, -1.0], ["O", 0.52, 0.9, 2.68], ["O", 0.58, -2.65, -0.97], ["O", -1.81, -2.24, 0.73], ["O", 2.43, 0.43, -1.69], ["O", 2.87, 0.51, 0.95], ["O", -2.72, 0.42, -1.67], ["Zr", -3.36, -1.07, -0.24], ["O", -1.77, 2.99, 0.74], ["O", -2.24, -2.13, -1.89]]}}}, "notes": {"on all the methods": ["Charges from +5 to −1 were calculated, in a supercell of 72 atoms whose images lie 9.5 Å apart. There, at one mean-value k-point, away from Γ, VASP relaxed 248 defect structures with PBEsol, and then, with r²SCAN, the best at each charge that the defect held. A relaxation stops, often at its first step in the second functional, once it is predicted to gain under 4 meV more in the first or 8 meV in the second (16 after its first step), and that gain is counted. One that runs out of steps may have up to 50 meV left. The size correction (after Kumagai and Oba) uses a static permittivity of 16 to 21 by axis. Of the structures in PBEsol, 68 began from random distortions on the reported site, at charges of +5, +4, +3, +2, +1, 0 and −1, and 15 of these came to no usable end. Where PBEsol left other forms near the best there, the lowest few were relaxed in r²SCAN too. Last, six in PBEsol began from the best structure of a nearby charge. That stage, with its finds carried to nearby charges, lowered the first supercell's own state by 0.45 eV at +5, 0.09 eV at +4 and 0.16 eV at +2. Since the first supercell's size can decide between close structures, one more of them, at a charge of +4, was relaxed in r²SCAN in a larger one too. No clearly lower state came of that. Each of three sites of O had its own search through the charges. The numbers here are for the site O3, on which the defect costs least in r²SCAN, to within 0.05 eV, at a charge of +1. Of the four sites that O has, only three were calculated.", "At a charge of +5 the correction for the cell's size is 2.6 eV. It takes the charge as a point, and hasn't been tested here at so high a charge, so what rests on that state is less sure than usual.", "The levels on the other sites are only for information, and are from r²SCAN's energies in the first supercell, counted from HSE06's valence-band top. On O1 it costs 0.48 eV less in mid-gap, and has (+5/+4) at 0.37 eV; (+4/+3) at 1.19 eV; (+3/+1) at 1.29 eV; (+1/0) at 1.44 eV; (0/−1) at 1.44 eV. On O2 it costs 0.43 eV less in mid-gap, and has (+5/+4) at 0.44 eV; (+4/+3) at 1.15 eV; (+3/+1) at 1.41 eV; (+1/0) at 1.43 eV; (0/−1) at 1.53 eV.", "No charge more positive than +5 was calculated, though it may reach one, so a level may be missing, and the formation energy too high.", "Only the nearest neighbours are listed, so longer bonds may be left out.", "An element's sites are numbered in the order in which the structure lists them.", "Every value leaves out spin–orbit coupling, which in r²SCAN hardly changes the host's gap.", "The host was relaxed with its symmetry kept. On a coarser k-mesh that both codes took, VASP's gap with the supercell's PAW files differs from our DFT code's in HSE06 by −0.027 eV (−0.5%), and in DD-RSH-CAM by −0.047 eV (−0.7%). The conduction-band bottom is set by our DFT code's gap, so depths below it from VASP's cells would change by as much against VASP's own.", "DD-RSH-CAM's share of exact exchange comes from the electronic permittivity in r²SCAN, and wasn't made self-consistent. Fitted to the screening in the random-phase approximation on r²SCAN's bands, its inverse range is 1.49 Å⁻¹.", "The search can still miss a lower structure. In 91 settled defects of a random sample, twelve further random starting structures at each charge that they held lowered the least energy at some Fermi level by over 0.1 eV in 11, in r²SCAN's first supercell. The median of those falls was 0.4 eV (17% of the gap), and the largest 1.9 eV. Counting unstable charges too, 27 of 424 states fell by over 0.1 eV. This record's values include no such further random structures.", "At a charge of +5, +4 and +2, the stage with random starts replaced the search's earlier state, for a gain of under 0.5 eV. That earlier state may not have gone on to any larger supercell or hybrid, where it could be the lower. ", "To scale any error here, 0.1 eV is 1.9% of this crystal's gap in HSE06. The tests and other runs of ours that the methods' notes cite mostly used earlier builds of the programs."], "on r²SCAN": ["Aligned by the mean electrostatic potential, HSE06's valence-band top lies 0.70 eV below r²SCAN's, and its conduction-band bottom 0.39 eV above r²SCAN's, whose gap is 4.29 eV with the supercell's settings. Unless it is said below, a deep level stays put while those edges move, so its depth changes by that edge's shift.", "With r²SCAN, VASP also relaxed the states that are stable or nearly so in a larger supercell, of 144 atoms whose images lie 12.4 Å apart, and corrected them likewise. That changed their energies by +0.16 eV at +5, +0.11 eV at +4, +0.03 eV at +3, +0.04 eV at +2, +0.05 eV at +1, 0.00 eV at 0 and 0.00 eV at −1. The results include those changes, while the structures and the relaxation that follows a capture are the first cell's. Any other charge takes the change of the nearest one that was repeated. Counting from the valence-band top, the first cell alone gave (+5/+4) at 0.68 eV; (+4/+2) at 1.25 eV; (+2/0) at 1.71 eV; (0/−1) at 2.05 eV.", "The level (+4/+2) takes more than one electron at once, but there the charge +3 lies 0.03 eV higher, so near that a negative U isn't shown. The level (+2/0) takes more than one electron at once, but there the charge +1 lies 0.06 eV higher, so near that a negative U isn't shown.", "At a charge of −1, it has 1 Hf at 2.00 Å and 2 Zr at 2.02 to 2.08 Å, where O had 1 Hf at 2.04 Å and 2 Zr at 2.06 to 2.15 Å. At a charge of 0, with one unpaired electron and 71% of the atoms' spin on one N, it has 1 Hf at 2.11 Å and 2 Zr at 2.12 to 2.20 Å, where O had 1 Hf at 2.04 Å and 2 Zr at 2.06 to 2.15 Å. At a charge of +2, with one unpaired electron and 69% of the atoms' spin on one N, it has 1 O at 1.39 Å and 1 Hf at 2.15 Å, where O had 1 Hf at 2.04 Å and 2 Zr at 2.06 to 2.15 Å (of which 2 Zr are now 2.27 to 3.16 Å away), and lies 0.9 Å off the site. At a charge of +4, with one unpaired electron and 63% of the atoms' spin on one N, it has 2 O at 1.37 Å, where O had 1 Hf at 2.04 Å and 2 Zr at 2.06 to 2.15 Å (of which 1 Hf is now 2.40 Å away and 2 Zr are now 2.98 to 3.74 Å away), and lies 2.1 Å off the site.", "At a charge of +3 it or the atoms near it can rearrange, but the best such structure that was found misses being stable by 0.03 eV where it comes nearest: it has 2 O at 1.44 to 1.49 Å and 1 Hf at 2.21 Å, where O had 1 Hf at 2.04 Å and 2 Zr at 2.06 to 2.15 Å (of which 2 Zr are now 2.38 to 2.72 Å away), and lies 0.9 Å off the site, and one O atom has moved 1.1 Å towards the defect's site.", "Of that relaxation, 0.35 eV is the correction for the cell's size, mostly for the ions' polarisation beyond it. The motion and its forces are only those within the cell. By the forces that set off that motion, the phonons' mean energy is 52 meV, and so the Huang–Rhys factor is 22. That makes the band 0.58 eV wide at half its height in the cold, and 0.67 eV at 300 K. The two states' parabolas cross 1.00 eV up, which is the classical barrier to capture without light. Any error in HSE06's gap passes into these energies. Stiff modes rule the phonons' mean energy, so the Huang–Rhys factor is a lower bound. The electron is taken from its band's edge, though by this method it first traps itself in this crystal, by 0.17 eV, which would lower the zero-phonon line by as much. In our tests of an earlier version of this method in GaN, emission peaks were 0.15 to 0.9 eV too low, or 4 to 26% of its gap.", "N₂ and O₂ are taken as no richer than at 1000 K and 1 bar, and all else is at 0 K. With the Fermi level less than 0.85 eV above the valence-band top, or less than 0.91 eV below the conduction-band bottom, its energy is below zero, so it would form until it had pushed the Fermi level back.", "The size correction reaches 2.6 eV in the first supercell, so the energy at a charge of +5 and +4 is less sure. The level (+5/+4) lies inside r²SCAN's own valence band, and would leave the gap if it moved with that edge to HSE06's. HSE06 often makes so wide a gap too narrow, by a few tenths of an eV or, in the widest, by over 2 eV, so levels may lie further from one edge or both than is given, and one just inside the true gap may be missed. The edges' error also passes into the formation energies of charged states, and of those with a shallow or localised carrier.", "The chemical potentials rest on energies at 0 K in r²SCAN, by our DFT code, of the elements, the host and any competing phases, each relaxed within its symmetry and searched for lower magnetic states in small cells. Those phases were picked from lists of known and predicted crystals by earlier calculations and learned potentials' estimates, so one may have been missed. Unmeasured cells that seem to be only the host with a little of the guest weren't counted.", "The potentials depend on a compound of which our lists have no measured structure. If it isn't really so stable, the defect would usually cost less.", "At a charge of +4 and +5 it has moved so far that it is really an interstitial beside a vacancy."], "on HSE06": ["Our DFT code then relaxed the perfect cell and nine of the defect's structures in HSE06, on the same lattice. The perfect cell's atoms moved by up to 0.02 Å, which gained 0.10 eV, and the defect's structures were given the same moves beforehand. The valence-band top and the gap of 5.45 eV are HSE06's by our DFT code for the crystal's own cell, whose atoms were relaxed likewise, but on a k-mesh and with its symmetry kept. That widened the gap by 0.07 eV.", "At each structure's end our DFT code searched for a lower electronic state, with the net spin free. The atoms were held in that search, so it can miss a state that is lower only once they have moved. For the states that count it found none more than 0.03 eV lower.", "At a charge of +3 the defect was also relaxed from the structure and spin that it has in DD-RSH-CAM, which gave no clearly lower state that it holds tightly.", "With r²SCAN, VASP also relaxed the states that are stable or nearly so in a larger supercell, of 144 atoms whose images lie 12.4 Å apart, and corrected them likewise. That changed their energies by +0.16 eV at +5, +0.11 eV at +4, +0.03 eV at +3, +0.04 eV at +2, +0.05 eV at +1, 0.00 eV at 0 and 0.00 eV at −1. HSE06 wasn't run in that cell, and its energies at those charges are given the same changes. Any other charge takes the change of the nearest one that was repeated.", "As the Fermi level rises through the gap, the defect's charge goes from +5 to +4, then +2, then +1, then 0, then −1. (+5/+4) lies 0.80 eV above the valence-band top and 4.65 eV below the conduction-band bottom. (+4/+2) lies 1.43 eV above the valence-band top and 4.02 eV below the conduction-band bottom. It takes more than one electron at once, but there the charge +3 lies 0.03 eV higher, so near that a negative U isn't shown. (+2/+1) lies 1.82 eV above the valence-band top and 3.63 eV below the conduction-band bottom. (+1/0) lies 1.94 eV above the valence-band top and 3.51 eV below the conduction-band bottom. (0/−1) lies 2.07 eV above the valence-band top and 3.38 eV below the conduction-band bottom.", "At a charge of −1, it has 1 Hf at 2.00 Å and 2 Zr at 2.00 to 2.06 Å, where O had 1 Hf at 2.05 Å and 2 Zr at 2.05 to 2.14 Å. At a charge of 0, with one unpaired electron and 72% of the atoms' spin on one N, it has 1 Hf at 2.11 Å and 2 Zr at 2.11 to 2.19 Å, where O had 1 Hf at 2.05 Å and 2 Zr at 2.05 to 2.14 Å. At a charge of +2, with one unpaired electron and 68% of the atoms' spin on one N, it has 1 O at 1.39 Å and 1 Hf at 2.15 Å, where O had 1 Hf at 2.05 Å and 2 Zr at 2.05 to 2.14 Å (of which 2 Zr are now 2.26 to 3.15 Å away), and lies 0.9 Å off the site.", "At a charge of +3 it can rearrange, but the best such structure that was found misses being stable by 0.03 eV where it comes nearest: it has 2 O at 1.43 to 1.49 Å and 1 Hf at 2.21 Å, where O had 1 Hf at 2.05 Å and 2 Zr at 2.05 to 2.14 Å (of which 2 Zr are now 2.39 to 2.71 Å away), and lies 0.9 Å off the site, and one O atom has moved 1.1 Å towards the defect's site.", "The defect's own relaxation in HSE06 gained 0.08 eV at +5, 0.04 eV at +4, 0.02 eV at +3, 0.02 eV at +2, 0.01 eV at +1, 0.01 eV at 0 and 0.00 eV at −1.", "At a charge of 0 the defect can capture an electron from the conduction-band bottom, which frees 3.38 eV. The atoms then move, by 2.4 amu^½ Å in mass-weighted distance, and give 1.19 eV to phonons, so the emission peaks at 2.19 eV. Of that relaxation, 0.36 eV is the correction for the cell's size, mostly for the ions' polarisation beyond it. The motion and its forces are only those within the cell. By the forces that set off that motion, the phonons' mean energy is 53 meV, and so the Huang–Rhys factor is 22. That makes the band 0.59 eV wide at half its height in the cold, and 0.67 eV at 300 K. The two states' parabolas cross 1.0 eV up, which is the classical barrier to capture without light. Any error in HSE06's gap passes into these energies. Stiff modes rule the phonons' mean energy, so the Huang–Rhys factor is a lower bound. This hybrid's light, as it's calculated here, wasn't checked against measurement.", "The charges +1 and 0 are stable by 0.06 eV at most, which is within this method's error, so they may not all be stable. HSE06 often makes so wide a gap too narrow, by a few tenths of an eV or, in the widest, by over 2 eV, so levels may lie further from one edge or both than is given, and one just inside the true gap may be missed.", "At a charge of +4 it has moved so far that it is really an interstitial beside a vacancy."], "on DD-RSH-CAM": ["Our DFT code then relaxed the perfect cell and eight of the defect's structures in DD-RSH-CAM, on the same lattice. The perfect cell's atoms moved by up to 0.06 Å, which gained 0.20 eV, and the defect's structures were given the same moves beforehand. The valence-band top and the gap of 6.53 eV are DD-RSH-CAM's by our DFT code for the crystal's own cell, whose atoms were relaxed likewise, but on a k-mesh and with its symmetry kept. That widened the gap by 0.14 eV. DD-RSH-CAM's share of exact exchange falls from 100% at short range to 21% at long range, which is the inverse of the crystal's electronic permittivity, and is half way between at 0.3 Å. Where a band edge is made of d levels whose shell isn't full, DD-RSH-CAM's gap can be far too wide: by 1 to 3 eV in the monoxides from MnO to NiO (Liu et al., 2020, J. Phys.: Condens. Matter 32, 015502). In our tests it is 0.7 eV too wide in TiO₂, whose shell is empty, and in LiCoO₂, whose cobalt has no moment, it is 6.5 eV where HSE06 gives 4.2.", "At each structure's end our DFT code searched for a lower electronic state, with the net spin free. The atoms were held in that search, so it can miss a state that is lower only once they have moved. For the states that count it found none more than 0.03 eV lower.", "With r²SCAN, VASP also relaxed the states that are stable or nearly so in a larger supercell, of 144 atoms whose images lie 12.4 Å apart, and corrected them likewise. That changed their energies by +0.16 eV at +5, +0.11 eV at +4, +0.03 eV at +3, +0.04 eV at +2, +0.05 eV at +1, 0.00 eV at 0 and 0.00 eV at −1. DD-RSH-CAM wasn't run in that cell, and its energies at those charges are given the same changes. Any other charge takes the change of the nearest one that was repeated.", "As the Fermi level rises through the gap, the defect's charge goes from +5 to +4, then +2, then 0, then −1. (+5/+4) lies 1.44 eV above the valence-band top and 5.09 eV below the conduction-band bottom. (+4/+2) lies 2.19 eV above the valence-band top and 4.34 eV below the conduction-band bottom. It takes more than one electron at once (negative U), and there the charge +3 lies 0.19 eV higher. (+2/0) lies 2.60 eV above the valence-band top and 3.93 eV below the conduction-band bottom. It takes more than one electron at once, but there the charge +1 lies 0.05 eV higher, so near that a negative U isn't shown. (0/−1) lies 2.86 eV above the valence-band top and 3.67 eV below the conduction-band bottom.", "At a charge of −1, it has 2 Zr at 2.00 to 2.06 Å and 1 Hf at 2.01 Å, where O had 1 Hf at 2.05 Å and 2 Zr at 2.05 to 2.13 Å. At a charge of 0, with one unpaired electron and 74% of the atoms' spin on one N, it has 1 Hf at 2.11 Å and 2 Zr at 2.11 to 2.19 Å, where O had 1 Hf at 2.05 Å and 2 Zr at 2.05 to 2.13 Å. At a charge of +2, with one unpaired electron and 71% of the atoms' spin on one N, it has 1 O at 1.38 Å and 1 Hf at 2.14 Å, where O had 1 Hf at 2.05 Å and 2 Zr at 2.05 to 2.13 Å (of which 2 Zr are now 2.26 to 3.14 Å away), and lies 0.9 Å off the site.", "The defect's own relaxation in DD-RSH-CAM gained 0.30 eV at +5, 0.19 eV at +4, 0.05 eV at +3, 0.03 eV at +2, 0.02 eV at +1, 0.01 eV at 0 and 0.00 eV at −1.", "At a charge of 0 the defect can capture an electron from the conduction-band bottom, which frees 3.67 eV. Of that relaxation, 0.36 eV is the correction for the cell's size, mostly for the ions' polarisation beyond it. The motion and its forces are only those within the cell. By the forces that set off that motion, the phonons' mean energy is 54 meV, and so the Huang–Rhys factor is 22. That makes the band 0.60 eV wide at half its height in the cold, and 0.68 eV at 300 K. The two states' parabolas cross 1.2 eV up, which is the classical barrier to capture without light. Any error in DD-RSH-CAM's gap passes into these energies. Stiff modes rule the phonons' mean energy, so the Huang–Rhys factor is a lower bound. This hybrid's light, as it's calculated here, wasn't checked against measurement.", "At a charge of +4 and +5 it has moved so far that it is really an interstitial beside a vacancy."]}, "run_times": ["HSE06 single point, with a search for lower states, in our DFT code, 2 runs (72 atoms): 168 to 983 s each on 8 vCPUs (AMD EPYC, Intel Xeon).", "HSE06 relaxation, with a search for lower states, in our DFT code, 10 runs (72 atoms): 618 to 4,373 s each on 8 vCPUs (AMD EPYC, Intel Xeon).", "HSE06 band edges of the host in our DFT code (12 atoms): 26 s on 16 vCPUs (AMD EPYC).", "HSE06 relaxation of the host's own cell in our DFT code (12 atoms): 180 s on 8 vCPUs (Intel Xeon).", "HSE06 band edges of the host in our DFT code (12 atoms): 40 s on 8 vCPUs (AMD EPYC).", "DD-RSH-CAM single point, with a search for lower states, in our DFT code, 2 runs (72 atoms): 403 to 893 s each on 8 vCPUs (AMD EPYC, Intel Xeon).", "DD-RSH-CAM relaxation, with a search for lower states, in our DFT code, 9 runs (72 atoms): 880 to 6,745 s each on 8 vCPUs (AMD EPYC, Intel Xeon).", "DD-RSH-CAM band edges of the host in our DFT code (12 atoms): 32 s on 16 vCPUs (AMD EPYC).", "DD-RSH-CAM relaxation of the host's own cell in our DFT code (12 atoms): 278 s on 8 vCPUs (Intel Xeon).", "DD-RSH-CAM band edges of the host in our DFT code (12 atoms): 132 s on 8 vCPUs (AMD EPYC).", "HSE06 single point of a reference in our DFT code, 2 runs (2 atoms): 6 to 10 s each on 8 vCPUs (AMD EPYC).", "r²SCAN single point, with a search for lower states, in our DFT code, 6 runs (72 atoms): 69 to 536 s each on 8 vCPUs (AMD EPYC, Intel Xeon).", "r²SCAN single point of a reference in our DFT code, 2 runs (2 atoms): 3 to 9 s each on 8 vCPUs (AMD EPYC).", "G₀W₀ of the host in our DFT code (12 atoms): 14 s on 16 vCPUs (AMD EPYC).", "G₀W₀ of a doped supercell in our DFT code, 4 runs (72 atoms): 75 to 114 s each on 16 vCPUs (AMD EPYC, Intel Xeon)."]}